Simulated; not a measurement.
{"formula": "Mg2Pt3Zn4", "space_group": "C2/m", "property": "orbital make-up of the electronic states", "method": {"name": "r²SCAN, with Löwdin's projections of the states", "program": "our DFT code", "known_error": "In our tests on 61 crystals, our DFT code and VASP agreed within 0.05 eV on a centre and 1 point on a share nine times in ten, but another choice of orbitals often changes a share by 10 to 60% of itself, and typically moves a centre by 0.1 eV, or by 0.3 for an early metal's d and 0.7 for a metal's p."}, "notes": ["Our DFT code projects the states on free atoms' orbitals, made orthogonal by Löwdin's method, and our own script averages over energy, so counts and shares are approximate.", "A shell's centre is the mean energy of the middle 80% of its filled states, over all its element's atoms, and its marks are the means around their 10% and 90% points. Its count includes its share of the bonds, so a formally empty shell has one too.", "In our tests against measurement (in arXiv:1505.05245 and arXiv:2007.11150), r²SCAN put the d states of Zn and Cd 1.6 to 3.2 eV too high.", "Energies are from the Fermi level, and states are counted down to −12 eV, or −17 for Zn 3d. A shell may have gaps between its marks, so its centre is a mean and needn't be a level. Weight in a distant band can pull a mark far out, and the centre too.", "Densities of states are of both spins, and are converged to about 5%, except beside narrow peaks and in dips. Those at the Fermi level are averaged over about 0.1 eV, so beside a steep edge they take in its tail.", "These states are calculated without spin–orbit coupling, which would split Pt 5d."], "caution": "Some of these results are doubtful; see the notes after them.", "structure": {"cell": {"a": 8.802, "b": 3.915, "c": 8.216, "beta": 109.98}, "sites": [["Mg", "4i", 0.3368, 0, 0.7714], ["Pt", "2a", 0, 0, 0], ["Pt", "4i", 0.3308, 0, 0.4258], ["Zn", "4i", 0.0063, 0, 0.3445], ["Zn", "4i", 0.3307, 0, 0.1056]], "relaxed_in": "r²SCAN", "starting_structure": "a calculated one from the Alexandria database"}, "values": {"filled_shells": {"Pt 5d": {"electrons_per_atom": 9.4, "centre_eV": -3.42, "lower_mark_eV": -5.5, "upper_mark_eV": -1.7}, "Zn 3d": {"electrons_per_atom": 10.0, "centre_eV": -7.58, "lower_mark_eV": -8.0, "upper_mark_eV": -7.0}}, "states_at_the_fermi_level_per_eV_per_atom": 0.29, "mean_states_per_eV_per_atom_in_ranges_from_the_fermi_level": {"−1.5 to 0 eV": 0.34, "−0.3 to 0 eV": 0.28, "0 to 0.3 eV": 0.29, "0 to 1.5 eV": 0.23}, "shares_at_the_fermi_level_percent": {"Pt 5d": 23, "Zn 3d": 1, "the rest": 76}, "states_at_the_fermi_level_per_eV_per_atom_of_its_element": {"Pt 5d": 0.2, "Zn 3d": 0.006}}, "ground_state": {"method": "r²SCAN", "program": "our DFT code", "energy_above_hull_meV_per_atom": 52, "magnetic_order": "none"}, "notes_on_the_results": {"notes": ["Within 1.5 eV of the Fermi level the density of states, per eV and atom and averaged over about 0.1 eV, is highest (0.53) at the lower end of that range. Within 1.5 eV of the Fermi level it is lowest (0.18) at the upper end of that range.", "The rest of the states lies in shells that aren't named, such as most elements' outer s, or in no orbital, as between the atoms. At the Fermi level it is so large that the named shells are a poor description. Most metals' empty p shells aren't projected on, so their neighbours' counts and shares take in part of that weight."]}, "run_times": {"this_property": ["Our DFT code, r²SCAN single point with density of states (9 atoms, 10×10×10 k-mesh, 19×19×19 k-mesh for the density of states): 81 s on 16 vCPUs (AMD EPYC)."]}}